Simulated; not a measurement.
{"formula": "FeGa2S4", "space_group": "I-42m", "property": "shifts of the vibrations at Γ with pressure", "method": {"name": "harmonic modes at Γ, from force constants by displacements in r²SCAN, in cells with 2% less and more volume, with the shape and atoms relaxed, in the same magnetic order", "program": "The DFT code, with our own scripts for the modes and their slopes", "known_error": "We haven't tested a magnet's slopes against measurement, but in 14 insulators without moments, half of 62 measured slopes, all under 10 cm⁻¹ per GPa, were met within 0.4."}, "notes": ["A Grüneisen parameter is −d ln ν/d ln V, and a slope is that times the frequency over the bulk modulus, both at zero pressure and 0 K.", "In our tests, two codes' Grüneisen parameters differed by up to 0.15 for lines above 170 cm⁻¹, and mostly by up to 0.4 for those from 90 to 150, and none under 90 was compared. For a line near 90 cm⁻¹ that pressure softens fast, they were −5.9 and −4.4.", "Polar modes are taken at their transverse frequencies.", "The magnetic order lowers the symmetry, and so splits some lines. Their means are given.", "The remaining notes are on the crystal's structure and ground state.", "r²SCAN can choose the wrong magnetic order, or give one to a crystal that really has none."], "caution": "The crystal's structure or ground state is in some doubt; see the notes after the results.", "structure": {"cell": {"a": 5.178, "c": 10.967}, "sites": [["Fe", "2a", 0, 0, 0], ["Ga", "4d", 0, 0.5, 0.25], ["S", "8i", 0.2437, 0.2437, 0.3759]], "relaxed_in": "r²SCAN", "starting_structure": "a calculated one from the Alexandria database"}, "values": {"highest_mode_slope_cm-1_per_GPa": 8.2, "highest_mode_gruneisen_parameter": 1.12, "least_gruneisen_parameter_of_modes_from_50_cm-1": -0.4, "modes": [{"frequency_cm-1": 107, "symmetry": "E", "allowed_in": "Raman and infrared", "gruneisen_parameter": -0.4, "slope_cm-1_per_GPa": -0.9, "kinetic_energy_and_motion": "Fe 34%, S 34%, Ga 31%"}, {"frequency_cm-1": 116, "symmetry": "B1", "allowed_in": "Raman", "gruneisen_parameter": 0.2, "slope_cm-1_per_GPa": 0.4, "kinetic_energy_and_motion": "Ga 83%, S 17%"}, {"frequency_cm-1": 148, "symmetry": "E", "allowed_in": "Raman and infrared", "gruneisen_parameter": 0.2, "slope_cm-1_per_GPa": 0.5, "kinetic_energy_and_motion": "Ga 59%, S 35%"}, {"frequency_cm-1": 172, "symmetry": "B2", "allowed_in": "Raman and infrared", "gruneisen_parameter": 0.03, "slope_cm-1_per_GPa": 0.1, "kinetic_energy_and_motion": "Fe 53%, S 41%"}, {"frequency_cm-1": 221, "symmetry": "A1", "allowed_in": "Raman", "gruneisen_parameter": 1.29, "slope_cm-1_per_GPa": 5.7, "kinetic_energy_and_motion": "S 100%"}, {"frequency_cm-1": 270, "symmetry": "E", "allowed_in": "Raman and infrared", "gruneisen_parameter": 1.11, "slope_cm-1_per_GPa": 6.0, "kinetic_energy_and_motion": "S 39%, Fe 31%, Ga 30%"}, {"frequency_cm-1": 301, "symmetry": "B2", "allowed_in": "Raman and infrared", "gruneisen_parameter": 0.99, "slope_cm-1_per_GPa": 6.0, "kinetic_energy_and_motion": "S 58%, Fe 27%; stretches Fe–S"}, {"frequency_cm-1": 324, "symmetry": "E", "allowed_in": "Raman and infrared", "gruneisen_parameter": 0.95, "slope_cm-1_per_GPa": 6.2, "kinetic_energy_and_motion": "S 72%, Ga 26%; stretches Ga–S"}, {"frequency_cm-1": 334, "symmetry": "A2", "allowed_in": "neither Raman nor infrared", "gruneisen_parameter": 0.78, "slope_cm-1_per_GPa": 5.2, "kinetic_energy_and_motion": "S 100%; stretches Ga–S"}, {"frequency_cm-1": 336, "symmetry": "A1", "allowed_in": "Raman", "gruneisen_parameter": 0.74, "slope_cm-1_per_GPa": 5.0, "kinetic_energy_and_motion": "S 100%"}, {"frequency_cm-1": 336, "symmetry": "E", "allowed_in": "Raman and infrared", "gruneisen_parameter": 0.97, "slope_cm-1_per_GPa": 6.6, "kinetic_energy_and_motion": "S 81%; stretches Ga–S and Fe–S"}, {"frequency_cm-1": 352, "symmetry": "B2", "allowed_in": "Raman and infrared", "gruneisen_parameter": 0.72, "slope_cm-1_per_GPa": 5.1, "kinetic_energy_and_motion": "S 61%, Ga 37%; stretches Ga–S"}, {"frequency_cm-1": 363, "symmetry": "B1", "allowed_in": "Raman", "gruneisen_parameter": 1.12, "slope_cm-1_per_GPa": 8.2, "kinetic_energy_and_motion": "S 83%, Ga 17%; stretches Ga–S"}], "bulk_modulus_GPa": 50, "percent_change_of_axes_for_1_percent_of_volume": {"a": 0.29, "c": 0.41}}, "ground_state": {"method": "r²SCAN", "program": "dft", "energy_above_hull_meV_per_atom": 0, "magnetic_order": "antiferromagnetic"}, "notes_on_the_results": {"notes": ["A separate calculation of its harmonic spectrum, by frozen waves, found no imaginary mode at its own wavevectors.", "The remaining notes are on the crystal's structure and ground state.", "Without a U, the gap in r²SCAN of a compound with moments on an open d shell can be several times too narrow."]}, "run_times": {"this_property": ["r²SCAN relaxation in a fixed cell, 7 runs (14 atoms, 144 k-points, spin-polarised): from 21 s (2 steps) to 39 s (4 steps) on 16 vCPUs (AMD EPYC), summing to 3.4 min.", "r²SCAN finite-difference Γ-point phonons with their ground state, 3 runs (14 atoms, 100 k-points, spin-polarised): 8.2 to 9.9 min each on 16 vCPUs (Intel Xeon), summing to 27 min.", "Together these used 8.2 vCPU-hours."]}}